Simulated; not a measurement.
{"subject": "Diffusion of one Ge adatom on monolayer 1T-HfS₂", "series": ["Adatoms on monolayer 1T-HfS₂, in which the adatom changes", "Ge adatoms on free-standing monolayers, in which the monolayer changes"], "substrate": "The cell has Hf₁₆S₃₂ and one adatom, in 14.53 × 14.53 Å at 60°, and is 18.4 Å high. The sheet is free-standing, with no atom held, and its unstrained r²SCAN+rVV10 lattice constant is 3.634 Å. The clean slab was relaxed in each semilocal method, also from one random shake, which found nothing lower by over 0.02 eV.", "method": {"r²SCAN+rVV10": "Plane-wave PAW in the DFT code, with a cutoff of 450 eV (the middle of a smooth one), 2 × 2 k-points centred on Γ, Gaussian smearing of 0.01 eV extrapolated to zero, and a dipole correction. Spin is collinear, with a free moment. Each site and saddle is converged to 0.03 eV/Å on DFT's own forces, and each saddle's DFT curvature along its path is negative or nearly zero, unless a doubt says otherwise. Forces had an SCF tolerance of 1e-6 eV an atom, which is looser than the default. Each energy had the default, and the program's search for lower electronic states.", "rev-vdW-DF2": "Converged in the same way at its own lattice constant (-0.1%), with a cutoff of 420 eV. Its points began at r²SCAN+rVV10's, and it had no search of its own for other sites or paths.", "PBEsol": "Converged in the same way at its own lattice constant (-1.0%), with a cutoff of 420 eV. Its points began at r²SCAN+rVV10's, and it had no search of its own for other sites or paths.", "HSE06+D3(BJ)": "Single points on r²SCAN+rVV10's structures, at 420 eV, with the search for lower electronic states. D3 has its published weights, under which its coefficients can jump along a path, so the barriers are HSE06's without it. Only each route's highest saddle was repeated.", "search": "The learned potential PET-MAD-S v1.6.0 and then PET-OMat-S v1.0.0, corrected to this case's 17 r²SCAN+rVV10 points, proposed the structures. From 8 unlike places it found 2 sites and traced 3 paths between sites. Exchange with the surface's atoms isn't covered. Every energy here is DFT's, but which sites a saddle joins, and the stability of each point in other directions, rest on that corrected potential.", "left_out": "The energies have no zero-point or thermal part, and no spin–orbit coupling. The cell is neutral, and the surface has no defects but those named."}, "known_errors": ["Against 87 measured barriers on flat faces, mostly of metals, r²SCAN+rVV10's median error is 26% (0.08 eV), more often too high than too low, which misses our mark of 20%. Between cases that share an adatom or a substrate and differ by over 0.1 eV, it has the right order in 169 of 186 pairs, with a mean error of 47% of the mean difference. The measurements have errors too, and those of different laboratories sometimes differ severalfold. Only 9 of them aren't on metals (Ge(001), Si(001), TiO2(110), graphene), and there the median error is 31% (0.09 eV), or 26% in PBEsol.", "Against 26 measured adsorption energies of metal atoms, nearly all on metals, r²SCAN+rVV10's median error is 26% (0.53 eV; always guessing the measured median gives 15%), and it binds too strongly in 21. That misses our mark of 10%.", "A harder search from other starts, begun on another potential, was made for 10 random cases of this sort. It changed 1 of 8 barriers by over 0.03 eV (+0.03 eV), and 1 more had a value in only one of the searches. Rearranged structures are only met by chance, and it met one over 0.1 eV below the usual search's lowest in none of those cases. In one its lowest site was 0.4 eV (15%) higher.", "In 5 random cases on sheets, a wider cell changed barriers by a mean of 0.01 eV (2% of their mean size) and at most 0.02 eV, and adsorption energies by a mean of 0.03 eV (1% of their mean size) and at most 0.08 eV. In 1 case the larger cell gave no barrier."], "meanings": "An adsorption energy is from the clean slab and the free atom, and is negative where the atom binds. A barrier for hopping is the highest saddle on the lowest route that was found from the adatom's lowest site to a copy of it, less that site's energy. A structure counts as rearranged, and not as a site, if an atom of the slab has left its place, or if the adatom lies over 2 Å below where it would touch the slab from above (by covalent radii).", "doubts": ["Some of these results are doubtful; see the notes after them."], "energies_eV": {"barrier for hopping, in the easiest direction": {"r²SCAN+rVV10": 0.478, "rev-vdW-DF2": 0.483, "PBEsol": 0.544, "HSE06": 0.479}, "adsorption energy": {"r²SCAN+rVV10": -2.024, "rev-vdW-DF2": -2.409, "PBEsol": -2.869, "HSE06+D3(BJ)": -1.911}}, "agreement_between_methods": ["The barrier for hopping spans 0.066 eV among these 4 methods, or 13% of their mean size.", "The adsorption energy spans 0.958 eV among these 4 methods, or 42% of their mean size.", "They agree on the sign of each energy that more than one of them gives."], "rates_per_second": {"about": "At 25, 100, 250 and 400 °C, for crossing one copy of that saddle from the site that its barrier counts from, by transition-state theory with no tunnelling or recrossing. Every method takes r²SCAN+rVV10's prefactors, which treat the adatom alone, on a held slab, as a quantum harmonic oscillator. The prefactors haven't been checked against measurements, and an error of 0.1 eV in a barrier changes a rate 49-fold at 25 °C and 5.6-fold at 400 °C.", "hopping, in the easiest direction": {"prefactor": "4.2e12, 4.2e12, 4.1e12, 4.1e12 (from vibrations of 3.8, 3.8 and 5.5 THz at the site, and 4.2 and 4.5 THz across the saddle)", "r²SCAN+rVV10": "3.5e4, 1.5e6, 1.0e8, 1.1e9", "rev-vdW-DF2": "2.9e4, 1.2e6, 9.2e7, 1.0e9", "PBEsol": "2.7e3, 1.9e5, 2.4e7, 3.5e8", "HSE06": "3.4e4, 1.4e6, 1.0e8, 1.1e9", "fastest_over_slowest": "13, 7.8, 4.3, 3.1"}}, "routes_in_r²SCAN+rVV10": {"barrier for hopping, in the easiest direction": "Routes of this height span the whole plane. On the corrected potential one of them has 2 moves, of 2.1 and 2.1 Å, and advances by (-1.8, -3.2) Å."}, "sites_and_saddles_in_r²SCAN+rVV10": {"lowest site": {"place": "the site above Hf", "nearest_neighbours_A": "3 S at 2.44, 1 Hf at 3.10", "height_over_the_clean_slab's_outermost_atom_A": 1.32, "most_displaced_atom_of_the_slab": "Hf, by 0.34 Å", "adatom's_Bader_charge_e": 0.92, "adatom's_Hirshfeld_moment_muB": 0.03, "cell's_moment_muB": 1.0, "atoms_around_the_adatom_A": "Ge 0.00 0.00 0.00; S 0.00 -2.02 -1.37; S 1.75 1.01 -1.37; S -1.75 1.01 -1.37; Hf 0.00 0.00 -3.10; S 3.61 -2.08 -1.31; S -3.61 -2.08 -1.31; S 0.00 4.17 -1.31"}, "saddle of the hop": {"energy_over_the_lowest_site_eV": 0.478, "place": "0.6 Å from the site above a chalcogen of the lower plane", "nearest_neighbours_A": "2 S at 2.36, 1 S at 3.00, 1 Hf at 3.40", "height_over_the_clean_slab's_outermost_atom_A": 1.45, "most_displaced_atom_of_the_slab": "Hf, by 0.13 Å", "adatom's_Bader_charge_e": 0.88, "adatom's_Hirshfeld_moment_muB": 0.22, "cell's_moment_muB": 1.0, "adatom's_rough_share_of_the_motion_along_the_path": 0.77, "atoms_around_the_adatom_A": "Ge 0.00 0.00 0.00; S 1.81 -0.47 -1.44; S -1.81 -0.47 -1.44; S 0.00 2.63 -1.43; Hf 0.00 -1.61 -2.99; Hf 1.83 1.67 -2.97; Hf -1.83 1.67 -2.97; S 0.00 -3.61 -1.45"}, "other site 1": {"energy_over_the_lowest_site_eV": 0.212, "place": "the site above a chalcogen of the lower plane", "nearest_neighbours_A": "3 S at 2.41, 1 Hf at 3.58, 2 Hf at 3.59", "height_over_the_clean_slab's_outermost_atom_A": 1.3, "most_displaced_atom_of_the_slab": "Hf, by 0.14 Å", "adatom's_Bader_charge_e": 1.02, "adatom's_Hirshfeld_moment_muB": 0.0, "cell's_moment_muB": 0.5, "atoms_around_the_adatom_A": "Ge 0.00 0.00 0.00; S 0.00 2.05 -1.28; S 1.77 -1.03 -1.28; S -1.77 -1.02 -1.28; Hf 1.87 1.08 -2.86; Hf -1.87 1.08 -2.86; Hf 0.00 -2.16 -2.86"}}, "clean_surface": {"band_edges_on_a_Γ_centred_3x3_mesh_from_the_vacuum_eV": {"r²SCAN+rVV10": [-6.71, -5.08], "HSE06+D3(BJ)": [-7.02, -4.89]}, "the_same_at_the_k_points_of_the_adatom's_runs,_which_can_miss_the_edges": {"r²SCAN+rVV10": [-6.71, -5.08], "HSE06+D3(BJ)": [-7.02, -4.89]}}, "free_atom": {"moment_muB": {"r²SCAN+rVV10": 2.0, "rev-vdW-DF2": 2.0, "PBEsol": 2.0, "HSE06+D3(BJ)": 2.0}}, "notes_on_the_results": {"doubts": ["In r²SCAN+rVV10 the lowest site, saddle of the hop and other site 1 have partly filled or nearly touching levels, so the energy and moment there may depend on the cell and the k-mesh, and no polaron was sought.", "For the saddle of the hop, the program warned in HSE06+D3(BJ) of excitonic instability.", "For the lowest site, the program warned in HSE06+D3(BJ) that the state's uneven filling of the k-points may be an artefact of exact exchange.", "In HSE06+D3(BJ) the lowest site and saddle of the hop have partly filled or nearly touching levels, so the energy and moment there may depend on the cell and the k-mesh, and no polaron was sought."]}, "run_times": ["r²SCAN+rVV10 scan of a sheet's lattice constant in the DFT code (3 atoms): 15 s on 8 vCPUs (AMD EPYC).", "r²SCAN+rVV10 relaxation of a clean slab (48 atoms): 100 s on 16 vCPUs (AMD EPYC).", "search for sites and paths on the learned potential PET-MAD-S v1.6.0 (49 atoms): 47 s on 8 vCPUs (AMD EPYC).", "r²SCAN+rVV10 single points that steer the search in the DFT code, 5 runs (49 atoms): 13 to 25 s each on one H100.", "search for sites and paths on the learned potential PET-OMat-S v1.0.0, corrected to the DFT points so far, 4 runs (49 atoms): 76 to 152 s each on 8 vCPUs (AMD EPYC, Intel Xeon).", "r²SCAN+rVV10 points that settle a minimum, and its search for lower states, in the DFT code, 2 runs (49 atoms): 37 to 39 s each on one H100.", "r²SCAN+rVV10 points that settle a saddle, and its search for lower states, in the DFT code (49 atoms): 50 s on one H100.", "r²SCAN+rVV10 single point of a clean slab, with the search for lower states, in the DFT code (48 atoms): 96 s on 16 vCPUs (AMD EPYC).", "r²SCAN+rVV10 states of a free atom in the DFT code (1 atoms): 199 s on 8 vCPUs (Intel Xeon).", "r²SCAN+rVV10 single point of a clean slab, for its band edges, in the DFT code (48 atoms): 9 s on one H200.", "r²SCAN+rVV10 single points for the adatom's vibrations in the DFT code, 2 runs (49 atoms): 23 to 25 s each on one H100.", "rev-vdW-DF2 scan of a sheet's lattice constant in the DFT code (3 atoms): 22 s on 8 vCPUs (AMD EPYC).", "rev-vdW-DF2 relaxation of a clean slab, 2 runs (48 atoms): 21 to 74 s each on 16 vCPUs (AMD EPYC).", "rev-vdW-DF2 single point of a clean slab, with the search for lower states, in the DFT code (48 atoms): 48 s on 16 vCPUs (AMD EPYC).", "rev-vdW-DF2 states of a free atom in the DFT code (1 atoms): 137 s on 8 vCPUs (AMD EPYC 9755).", "rev-vdW-DF2 points that settle a minimum, and its search for lower states, in the DFT code, 2 runs (49 atoms): 28 to 48 s each on one H100.", "rev-vdW-DF2 points that settle a saddle, and its search for lower states, in the DFT code (49 atoms): 42 s on one H100.", "PBEsol scan of a sheet's lattice constant in the DFT code (3 atoms): 12 s on 8 vCPUs (AMD EPYC).", "PBEsol relaxation of a clean slab, 2 runs (48 atoms): 11 to 49 s each on 16 vCPUs (AMD EPYC).", "PBEsol single point of a clean slab, with the search for lower states, in the DFT code (48 atoms): 43 s on 16 vCPUs (AMD EPYC).", "PBEsol states of a free atom in the DFT code (1 atoms): 44 s on 8 vCPUs (Intel Xeon).", "PBEsol points that settle a minimum, and its search for lower states, in the DFT code, 2 runs (49 atoms): 33 to 39 s each on one H100.", "PBEsol points that settle a saddle, and its search for lower states, in the DFT code (49 atoms): 34 s on one H100.", "HSE06+D3(BJ) single point of a clean slab, with the search for lower states, in the DFT code (48 atoms): 32 s on one H200.", "HSE06+D3(BJ) states of a free atom in the DFT code (1 atoms): 88 s on 8 vCPUs (AMD EPYC).", "HSE06+D3(BJ) single point of a clean slab, for its band edges, in the DFT code (48 atoms): 13 s on one H200.", "HSE06+D3(BJ) single points, with the search for lower states, in the DFT code (49 atoms): 75 s on one H100."]}